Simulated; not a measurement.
{"formula": "LuUCu4Si4", "space_group": "P4/mmm", "property": "relaxed structure and formation energy", "method": {"name": "r²SCAN", "program": "dft", "known_error": "On compounds of Pa to Cm in our tests, with or without rVV10, it missed over 50 measured formation enthalpies by 0.07 to 0.08 eV per atom and 147 volumes by 2.2% on average. Its competing phases and elements may have used any of our builds. Put on one zero, their energies agreed within 0.13 meV per atom in nine of ten, but about one magnetic run in fifty ended in another state."}, "notes": ["A learned potential took the relaxation's first steps, and DFT finished it. No distortion of lower symmetry was looked for, except any that an order of spins or orbitals brings, so the crystal may be unstable against one.", "The values with spin–orbit coupling rest on a further run, with no atom moved and the spins started along c. All the others leave it out. With Pa to Cm we haven't tested the coupling's effect on the formation energy against measurement, and it can differ much between functionals and between programs.", "The hull is built from a list of measured and predicted phases of these elements, in the same method. Most of those were relaxed by a learned potential and then loosely by DFT, which in a few left the potential's cell as it was.", "In our tests the cohesive energies of 22 transition metals missed by 0.4 eV per atom on average, and a compound carries its elements' errors in proportion.", "In our tests the cohesive energies of Th to Cm missed by up to 1 eV per atom.", "The states at the Fermi level are averaged over about 0.1 eV.", "A label such as Si1 counts that element's sites, in the structure's order.", "Our list of phases has no other structure of this formula, so none was compared.", "A partly filled 5f shell has several states in r²SCAN, and a calculation can end in one that is up to 0.1 eV per atom above the lowest, with another gap and another ranking of the magnetic orders. In our tests, r²SCAN's volumes for metals with moments on uranium ran from 4% too small to 7% too large.", "The moments on uranium are the spins alone, without the orbital moment, which opposes the spin and is usually as large or larger. The real moments on uranium, and their order, may be quite different, and in many such metals they vanish.", "Uranium has no stable isotope, so this crystal is radioactive.", "DFT can miss strong correlation in the 5f bands of uranium, so the real states at the Fermi level may be quite different.", "r²SCAN can give a metal moments that are too large, or that the real one lacks, and can choose the wrong order."], "caution": "Some of these results are doubtful; see the notes after them.", "values": {"formation_energy_eV_per_atom": -0.506, "energy_above_hull_meV_per_atom": 0, "cohesive_energy_eV_per_atom": 4.91, "band_gap_eV": 0.0, "states_at_fermi_level_per_eV_per_atom": 0.31, "unenhanced_sommerfeld_coefficient_mJ_per_K2_per_mol_of_atoms": 0.74, "density_g_per_cm3": 8.39, "volume_Å3_per_atom": 15.42, "magnetic_order": "antiferromagnetic", "kind_of_order_is_decided_in_this_method": false, "net_moment_μB_per_formula_unit": 0.0, "formation_energy_with_spin_orbit_eV_per_atom": -0.506, "band_gap_with_spin_orbit_eV": 0.0, "states_at_fermi_level_with_spin_orbit_per_eV_per_atom": 0.36, "dimensions_of_bonding": 3, "is_polar": false, "nearest_neighbours_Å": {"Si–Si": 2.33, "Cu–Si": 2.34, "Lu–Si": 3.02, "U–Si": 3.03}, "neighbours": {"Lu": "8 Si at 3.02 Å and 8 Cu at 3.13 Å", "U": "8 Si at 3.03 Å and 8 Cu at 3.21 Å", "Cu": "4 Si (2 at 2.34 and 2 at 2.39 Å), 4 Cu at 2.78 Å, 2 Lu at 3.13 Å and 2 U at 3.21 Å", "Si1": "1 Si at 2.37 Å, 4 Cu at 2.39 Å and 4 U at 3.03 Å", "Si2": "1 Si at 2.33 Å, 4 Cu at 2.34 Å and 4 Lu at 3.02 Å"}, "shortest_distances_of_other_pairs_Å": {"Lu–Lu": 3.94, "U–U": 3.94}, "lowest_mixture_of_other_formulas": [{"formula": "LuCu2Si2", "space_group": "I4/mmm", "share_of_atoms": 0.5, "formation_energy_eV_per_atom": -0.573, "structure_is_from": "the Materials Project"}, {"formula": "UCu2Si2", "space_group": "I4/mmm", "share_of_atoms": 0.5, "formation_energy_eV_per_atom": -0.431, "structure_is_from": "the Materials Project"}], "energy_above_that_mixture_meV_per_atom": -5}, "structure": {"cell": {"a": 3.938, "c": 9.945}, "sites": [["Lu", "1a", 0, 0, 0], ["U", "1d", 0.5, 0.5, 0.5], ["Cu", "4i", 0, 0.5, 0.2447], ["Si", "2g", 0, 0, 0.381], ["Si", "2h", 0.5, 0.5, 0.1169]], "relaxed_in": "r²SCAN", "before_relaxation": {"source": "a guess, made by putting other elements into another crystal's structure, and relaxing or resizing it with learned potentials", "space_group": "P4/mmm", "cell": {"a": 3.915, "c": 10.052}, "sites": [["Lu", "1a", 0, 0, 0], ["U", "1d", 0.5, 0.5, 0.5], ["Cu", "4i", 0, 0.5, 0.2459], ["Si", "2g", 0, 0, 0.3816], ["Si", "2h", 0.5, 0.5, 0.116]]}}, "notes_on_the_results": {"notes": ["The formation energy is relative to hcp Lu (ferromagnetic in r²SCAN, unlike the real metal; the moments lower that metal by about 25 meV per Lu atom), α-U, fcc Cu and diamond Si.", "The relaxed crystal is itself among the listed phases, one built by analogy with a form of YUCu₄Si₄.", "The magnetic order is undecided, since the lowest states are too close to rank with confidence."]}, "run_times": {"relaxation_and_ground_state": ["The learned potential PET-OMat, first guess at the structure, which DFT may not use (10 atoms): 10 s on 4 vCPUs (AMD EPYC).", "r²SCAN single point, 4 runs (10 atoms): from 7 s (294 k-points, light settings) to 11 s (392 k-points, spin-polarised, light settings) on 4 vCPUs (AMD EPYC), summing to 37 s.", "r²SCAN single point, 2 runs (spin-polarised): 14 s (10 atoms, 588 k-points) and 30 s (20 atoms, 400 k-points) on 16 vCPUs (Intel Xeon).", "r²SCAN relaxation, 5 runs (spin-polarised): from 37 s (10 atoms, 256 k-points, 6 steps) to 15 min (20 atoms, 120 k-points, 4 steps) on 16 vCPUs, summing to 24 min.", "r²SCAN relaxation (20 atoms, 280 k-points, spin-polarised, 6 steps): 5.5 min on 32 vCPUs (AMD EPYC).", "r²SCAN single point, 10 runs (spin-polarised): from 20 s (10 atoms, 800 k-points) to 12 min (20 atoms, 280 k-points) on 16 vCPUs, summing to 26 min.", "r²SCAN single point, 2 runs (10 atoms, spin-polarised, light settings): 33 s (288 k-points) and 40 s (300 k-points) on 4 vCPUs (AMD EPYC).", "r²SCAN single point with band energies (20 atoms, 400 k-points, bands at 96 k-points, spin-polarised): 63 s on 16 vCPUs (AMD EPYC).", "r²SCAN single point with density of states (20 atoms, 98 k-points, 784-point k-mesh for the density of states, spin-polarised): 18 s on 16 vCPUs (AMD EPYC).", "r²SCAN+SOC single point with density of states (20 atoms, 98 k-points, 784-point k-mesh for the density of states): 73 s on 16 vCPUs (AMD EPYC).", "Together these used 17 vCPU-hours."]}}